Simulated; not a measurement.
{"formula": "GaGeSe3", "space_group": "P-31m", "property": "orbital make-up of the electronic states", "method": {"name": "r²SCAN+rVV10, with Löwdin's projections of the states", "program": "our DFT code", "known_error": "In our tests on 61 crystals, our DFT code and VASP agreed within 0.05 eV on a centre and 1 point on a share nine times in ten, but another choice of orbitals often changes a share by 10 to 60% of itself, and typically moves a centre by 0.1 eV, or by 0.3 for an early metal's d and 0.7 for a metal's p."}, "notes": ["Our DFT code projects the states on free atoms' orbitals, made orthogonal by Löwdin's method, and our own script averages over energy, so counts and shares are approximate.", "A shell's centre is the mean energy of the middle 80% of its filled states, over all its element's atoms, and its marks are the means around their 10% and 90% points. Its count includes its share of the bonds, so a formally empty shell has one too.", "Energies are from the valence-band top, and states are counted down to −17 eV. A shell may have gaps between its marks, so its centre is a mean and needn't be a level. Weight in a distant band can pull a mark far out, and the centre too.", "The shares of the highest filled and the lowest empty state are means over any states that are degenerate with them. Those within 0.3 eV can differ, since a flatter band nearby can outweigh that state.", "The rest of the states lies in shells that aren't named, such as most elements' outer s, or in no orbital, as between the atoms.", "These states are calculated without spin–orbit coupling, which would split Se 4p."], "caution": "Some of these results are doubtful; see the notes after them.", "structure": {"cell": {"a": 6.398, "c": 6.702}, "sites": [["Ga", "2c", "1/3", "2/3", 0], ["Ge", "2e", 0, 0, 0.1751], ["Se", "6k", 0.3606, 0, 0.2487]], "relaxed_in": "r²SCAN+rVV10", "starting_structure": "a calculated one from the Alexandria database"}, "values": {"filled_shells": {"Ga 4s": {"electrons_per_atom": 1.1, "centre_eV": -6.45, "lower_mark_eV": -12.3, "upper_mark_eV": -3.5}, "Ga 4p": {"electrons_per_atom": 1.7, "centre_eV": null, "lower_mark_eV": null, "upper_mark_eV": -1.5}, "Ge 4s": {"electrons_per_atom": 1.3, "centre_eV": -9.21, "lower_mark_eV": -14.1, "upper_mark_eV": -4.8}, "Ge 4p": {"electrons_per_atom": 2.4, "centre_eV": null, "lower_mark_eV": null, "upper_mark_eV": -1.3}, "Se 4p": {"electrons_per_atom": 4.3, "centre_eV": -2.48, "lower_mark_eV": -5.9, "upper_mark_eV": -0.6}}, "shares_within_0.3_eV_of_the_valence_band_top_percent": {"Se 4p": 82, "Ge 4p": 9, "Ge 4s": 3, "Ga 4p": 1, "Ga 4s": 1, "the rest": 3}, "shares_within_0.3_eV_of_the_conduction_band_bottom_percent": {"Se 4p": 38, "Ga 4s": 28, "Ge 4s": 13, "Ge 4p": 5, "Ga 4p": 1, "the rest": 14}, "shares_of_the_highest_filled_state_percent": {"Se 4p": 81, "Ge 4p": 10, "Ge 4s": 4, "Ga 4p": 2, "the rest": 3}, "shares_of_the_lowest_empty_state_percent": {"Se 4p": 34, "Ga 4s": 31, "Ge 4s": 14, "Ge 4p": 5, "the rest": 16}}, "ground_state": {"method": "r²SCAN+rVV10", "program": "our DFT code", "energy_above_hull_meV_per_atom": 69, "magnetic_order": "none"}, "notes_on_the_results": {"notes": ["Part of Ga 4p lies far down, among the s bands, which pull its lower mark down to −13.5 eV, and can pull its centre too, which comes out at −5.69 eV, so neither is given as a value.", "Part of Ge 4p lies far down, among the s bands, which pull its lower mark down to −12.9 eV, and can pull its centre too, which comes out at −4.86 eV, so neither is given as a value.", "At the conduction-band bottom the band is so light that few k-points lie near it, so the shares within 0.3 eV of it may be off by 10 points.", "The remaining notes are on the crystal's structure and ground state.", "At its size, the gap in r²SCAN+rVV10 is typically 20 to 40% too narrow, by our tests, and can be under half the real one."]}, "run_times": {"this_property": ["Our DFT code, r²SCAN+rVV10 single point with density of states (10 atoms, 180 k-points, 900-point k-mesh for the density of states): 20 s on 16 vCPUs (AMD EPYC)."]}}